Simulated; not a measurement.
{"material": "amorphous SiO₂/largely crystalline HfO₂ with an oxide layer of 50% B and 50% Mg", "family": "dipole layers between amorphous silica and largely crystalline hafnia", "design": {"dopant": "Mg", "codopant": "B", "share": 50}, "added_cations_1e14_per_cm2": {"B": 3.63, "Mg": 3.63}, "method": "Learned potentials made this structure. NEP89 quenched the two films, and PET-MAD relaxed them, and then, with every mass set to 25 u, melted the middle of the stack at 5000 K, held it at 3200 K for 4.5 ps, cooled it to 1400 K in 9 ps and then to 100 K, and relaxed it. r²SCAN at 500 eV (PAW, Γ point, dipole correction) then relaxed it for up to 12 steps, towards 0.12 eV/Å. Atoms tagged 0 stayed where the potentials put them, and those tagged 2 moved as one body. The undoped stacks' and crystalline oxides' values were calculated beforehand in the DFT code, with the same PAW files. A threshold shift is the vacuum step of a blank, which is the same stack with a layer of HfO₂, less this stack's.", "check_against_measurements": "This method missed its check: for six elements, differences between mean shifts were 0.32 V off, where 0.25 was allowed and predicting no change gives 0.44. That supports a large change's direction, and not its size. The other quantities are unchecked.", "limits": "There is no silicon channel, gate metal or fixed charge, and the layer was put at the interface by hand. The potentials have no explicit long-range electrostatics. PET-MAD's energies favour large dipoles more than r²SCAN's do, so it probably exaggerates differences between layers. The slab's free faces can set its gap. The melt's height is fixed by an assumed volume for each oxide, which the added thickness mostly repeats.", "note": "This is one small glass. Its step scatters from glass to glass by 0.6 to 1.2 V, depending on the layer, so only the mean of many is a prediction. A state's shares are as the DFT code divides it among the atoms, and another division would give other shares.", "zero_of_the_shifts": "The blank only adds HfO₂ to HfO₂, which should shift nothing, yet its vacuum step lies 0.26 ± 0.05 V from that of the stack with no layer, for an unknown cause. So the zero of these shifts is unsure by about that much, and those from the blank were mostly more negative than the measured ones. This layer's mean shift is negative from the blank and positive from the stack with no layer, so the calculation doesn't show which way it moves a threshold.", "threshold_shift_of_all_cells_V": {"mean": -0.23, "standard_error": 0.079, "cells": 127, "mean_from_the_stack_with_no_layer": 0.039}, "r2SCAN": {"vacuum_step_hafnia_less_silica_eV": -1.911, "slab_gap_eV": 2.536, "highest_filled_state_shares": {"O": 0.93, "Si": 0.07, "Hf": 0.0, "B": 0.0, "Mg": 0.0}, "lowest_empty_state_shares": {"O": 0.41, "Si": 0.0, "Hf": 0.58, "B": 0.01, "Mg": 0.0}, "threshold_shift_V": 0.913, "largest_force_left_eV_per_angstrom": 0.116, "dopants": {"B": {"effective_coordination_number": 3.16, "oxygen_bond_angstrom": 1.4, "share_of_its_oxygens_on_Si": 0.17, "share_of_its_oxygens_on_Hf": 0.92}, "Mg": {"effective_coordination_number": 3.8, "oxygen_bond_angstrom": 1.994, "share_of_its_oxygens_on_Si": 0.83, "share_of_its_oxygens_on_Hf": 0.17}}, "Si_O_Si_bridges": 40, "oxygens_on_one_Si": 16, "O_O_bonds": 0}, "structure_from_the_learned_potentials": {"cell_angstrom": [10.5, 10.5, 29.0], "elements": "O O Si Si Si Si O Si O O O Si O O O O O O O O Si Si Si Si O O O O O O O Si O O O O O O Si O Si O O O Si Si Si Si O O Si Si Si O O O Si O O O O O O Si Si Si O O O O O O Hf O O O Hf O Hf O O Hf Hf O Hf O O O O Hf O Hf Hf O O O O O O O O O O O O O O O O Hf O O Hf Hf O Hf O O O O Hf Hf Hf O Hf Hf Hf Hf O O O O O O Hf O O O O Hf Hf O O Hf O O O B Mg O B B O O Mg Mg O O Mg B O O", "tags": "010000111110011101010010010000100010011011011011111011111011000100110000112111222221222122211122112221212111111212222112121212211211222112112121111111111111111111", "positions_angstrom": [[1.488, 1.186, 7.268], [3.858, 1.01, 10.787], [5.208, 3.607, 6.612], [2.001, 6.512, 8.833], [0.108, 1.765, 7.962], [2.524, 10.424, 7.042], [10.426, 3.991, 13.924], [9.696, 4.346, 15.262], [1.439, 1.603, 11.737], [2.023, 5.984, 14.25], [6.644, 3.701, 10.132], [10.142, 4.735, 8.262], [2.964, 9.984, 8.56], [9.211, 7.997, 10.546], [4.694, 9.23, 10.23], [4.188, 8.342, 17.694], [0.076, 7.246, 5.468], [8.867, 5.654, 11.781], [6.92, 10.474, 6.48], [3.113, 0.306, 13.353], [5.449, 0.636, 6.814], [6.545, 5.991, 6.753], [5.043, 5.65, 11.872], [3.738, 6.014, 6.476], [5.057, 3.62, 8.228], [4.648, 5.294, 10.36], [7.717, 6.801, 5.997], [5.443, 2.107, 6.135], [2.614, 6.814, 5.644], [1.752, 9.341, 6.11], [2.338, 7.142, 10.275], [5.653, 4.68, 9.291], [9.348, 0.839, 7.453], [1.266, 7.563, 7.836], [4.502, 0.571, 18.164], [9.539, 5.99, 7.441], [3.376, 6.123, 8.062], [1.293, 9.359, 11.425], [9.446, 4.304, 11.122], [9.103, 8.836, 6.583], [5.58, 8.73, 11.475], [0.226, 1.87, 9.562], [10.342, 3.314, 7.482], [0.526, 3.928, 11.323], [6.9, 3.282, 11.654], [9.23, 7.217, 6.397], [3.03, 1.407, 12.163], [9.421, 8.98, 14.182], [3.344, 2.84, 12.867], [9.192, 4.43, 9.53], [1.322, 2.706, 10.454], [4.172, 0.146, 9.439], [1.77, 7.891, 11.618], [8.51, 3.164, 11.796], [9.001, 0.206, 10.83], [0.553, 6.891, 12.079], [9.465, 7.135, 11.907], [7.96, 9.428, 8.677], [2.659, 3.132, 9.843], [7.071, 9.289, 11.165], [6.523, 4.466, 6.186], [3.907, 4.44, 6.049], [3.986, 0.092, 6.294], [8.397, 9.367, 10.217], [1.427, 7.761, 6.22], [8.323, 10.082, 7.251], [6.366, 1.926, 12.332], [3.73, 5.528, 12.796], [5.176, 6.732, 6.286], [1.083, 5.178, 8.872], [6.45, 5.825, 8.404], [5.37, 0.556, 8.433], [7.305, 6.983, 19.352], [10.252, 3.278, 16.394], [7.498, 4.526, 21.71], [8.753, 7.828, 13.199], [3.948, 9.268, 14.255], [9.26, 6.316, 19.797], [7.498, 8.307, 23.089], [0.503, 7.061, 21.507], [3.998, 4.532, 21.719], [5.748, 5.643, 21.993], [3.996, 8.31, 23.094], [5.396, 9.435, 12.912], [5.748, 0.399, 22.001], [0.498, 4.531, 21.719], [9.248, 1.762, 23.481], [2.469, 8.866, 15.837], [2.247, 1.766, 23.489], [3.998, 3.062, 23.113], [5.748, 1.764, 23.479], [2.935, 4.712, 18.252], [5.852, 9.569, 17.551], [9.551, 9.105, 19.506], [2.248, 9.459, 23.525], [2.248, 4.211, 23.532], [2.911, 7.803, 12.866], [2.075, 5.858, 17.028], [9.244, 4.207, 23.531], [0.501, 9.785, 21.709], [3.99, 1.813, 21.526], [5.526, 6.066, 19.759], [2.246, 7.016, 23.472], [4.174, 7.058, 14.663], [7.496, 1.809, 21.524], [4.853, 5.36, 16.339], [1.535, 3.472, 18.724], [5.864, 8.661, 19.578], [0.418, 8.516, 14.446], [0.59, 2.136, 17.669], [0.026, 7.845, 17.454], [3.986, 7.061, 21.508], [9.324, 9.648, 17.601], [0.5, 8.309, 23.094], [5.75, 9.454, 23.521], [2.248, 0.404, 22.006], [7.498, 9.781, 21.702], [4.332, 3.076, 17.911], [9.221, 10.418, 13.484], [3.996, 9.786, 21.709], [2.626, 9.82, 17.522], [0.498, 3.062, 23.113], [1.216, 7.135, 15.702], [9.249, 7.012, 23.461], [0.315, 7.608, 19.449], [9.248, 5.642, 21.993], [2.248, 5.649, 21.998], [4.085, 7.647, 19.564], [7.569, 8.231, 17.708], [5.751, 4.208, 23.531], [6.382, 6.876, 15.315], [0.648, 0.016, 17.331], [5.746, 7.014, 23.459], [0.5, 1.814, 21.526], [7.498, 3.06, 23.109], [2.547, 6.039, 19.729], [8.051, 4.532, 15.511], [9.247, 9.452, 23.519], [7.501, 0.335, 17.663], [6.389, 3.899, 16.683], [9.249, 0.398, 22.002], [2.626, 1.473, 17.281], [7.496, 7.055, 21.505], [8.105, 6.745, 16.207], [5.149, 9.823, 15.741], [9.34, 1.387, 18.45], [5.783, 2.73, 15.37], [5.113, 6.394, 15.485], [7.616, 0.393, 12.361], [6.047, 4.467, 12.505], [8.013, 1.581, 18.066], [3.899, 1.791, 17.787], [9.979, 5.97, 15.648], [7.404, 5.717, 17.755], [5.116, 2.848, 13.634], [0.083, 0.202, 11.933], [2.204, 8.785, 19.284], [8.689, 8.839, 15.655], [1.678, 4.293, 13.098], [3.181, 6.533, 13.651], [7.361, 2.722, 17.988], [5.67, 7.129, 11.776]]}, "structure_after_r2SCAN": {"cell_angstrom": [10.5, 10.5, 29.0], "elements": "O O Si Si Si Si O Si O O O Si O O O O O O O O Si Si Si Si O O O O O O O Si O O O O O O Si O Si O O O Si Si Si Si O O Si Si Si O O O Si O O O O O O Si Si Si O O O O O O Hf O O O Hf O Hf O O Hf Hf O Hf O O O O Hf O Hf Hf O O O O O O O O O O O O O O O O Hf O O Hf Hf O Hf O O O O Hf Hf Hf O Hf Hf Hf Hf O O O O O O Hf O O O O Hf Hf O O Hf O O O B Mg O B B O O Mg Mg O O Mg B O O", "tags": "010000111110011101010010010000100010011011011011111011111011000100110000112111222221222122211122112221212111111212222112121212211211222112112121111111111111111111", "positions_angstrom": [[1.488, 1.186, 7.268], [3.907, 1.107, 10.728], [5.208, 3.607, 6.612], [2.001, 6.512, 8.833], [0.108, 1.765, 7.962], [2.524, 10.424, 7.042], [10.332, 4.133, 13.94], [9.707, 4.64, 15.29], [1.493, 1.735, 11.718], [2.086, 5.966, 14.166], [6.656, 3.688, 10.115], [10.142, 4.735, 8.262], [2.964, 9.984, 8.56], [9.107, 8.044, 10.574], [4.71, 9.282, 10.284], [4.433, 8.722, 17.479], [0.076, 7.246, 5.468], [8.863, 5.681, 11.79], [6.92, 10.474, 6.48], [3.164, 0.487, 13.246], [5.449, 0.636, 6.814], [6.545, 5.991, 6.753], [5.258, 5.826, 11.868], [3.738, 6.014, 6.476], [5.057, 3.62, 8.228], [4.734, 5.346, 10.427], [7.717, 6.801, 5.997], [5.443, 2.107, 6.135], [2.614, 6.814, 5.644], [1.752, 9.341, 6.11], [2.358, 7.098, 10.289], [5.653, 4.68, 9.291], [9.348, 0.839, 7.453], [1.266, 7.563, 7.836], [4.776, 1.076, 18.194], [9.539, 5.99, 7.441], [3.376, 6.123, 8.062], [1.425, 9.397, 11.309], [9.456, 4.339, 11.122], [9.103, 8.836, 6.583], [5.677, 8.855, 11.496], [0.312, 1.949, 9.55], [10.342, 3.314, 7.482], [0.533, 4.005, 11.332], [6.922, 3.369, 11.651], [9.23, 7.217, 6.397], [3.106, 1.608, 12.072], [9.484, 9.15, 14.025], [3.379, 3.023, 12.835], [9.195, 4.448, 9.538], [1.372, 2.833, 10.432], [4.172, 0.146, 9.439], [1.803, 7.916, 11.591], [8.539, 3.142, 11.756], [9.139, 0.285, 10.66], [0.525, 6.987, 12.047], [9.432, 7.179, 11.906], [7.96, 9.428, 8.677], [2.74, 3.284, 9.939], [7.096, 9.61, 11.203], [6.523, 4.466, 6.186], [3.907, 4.44, 6.049], [3.986, 0.092, 6.294], [8.397, 9.457, 10.208], [1.427, 7.761, 6.22], [8.323, 10.082, 7.251], [6.361, 2.073, 12.414], [4.131, 5.76, 13.006], [5.176, 6.732, 6.286], [1.083, 5.178, 8.872], [6.45, 5.825, 8.404], [5.37, 0.556, 8.433], [7.597, 7.554, 19.222], [10.364, 3.682, 16.466], [7.715, 5.277, 21.573], [8.74, 7.909, 13.197], [3.896, 9.51, 14.236], [9.5, 6.765, 19.681], [7.716, 9.058, 22.952], [0.72, 7.812, 21.37], [4.216, 5.283, 21.582], [5.966, 6.394, 21.856], [4.214, 9.061, 22.957], [5.392, 9.339, 12.997], [5.966, 1.15, 21.864], [0.716, 5.282, 21.582], [9.465, 2.512, 23.344], [2.403, 9.184, 15.732], [2.465, 2.517, 23.352], [4.215, 3.813, 22.976], [5.966, 2.514, 23.342], [3.08, 5.204, 18.219], [6.001, 10.104, 17.433], [9.763, 9.394, 19.273], [2.466, 10.21, 23.388], [2.466, 4.962, 23.395], [2.916, 7.849, 12.868], [1.928, 6.28, 17.14], [9.462, 4.958, 23.394], [0.718, 10.536, 21.572], [4.208, 2.564, 21.389], [5.785, 6.71, 19.68], [2.464, 7.767, 23.335], [3.932, 7.277, 14.935], [7.714, 2.56, 21.387], [4.696, 5.832, 16.788], [1.745, 3.889, 18.718], [6.026, 9.322, 19.386], [0.479, 8.666, 14.247], [0.736, 2.546, 17.724], [0.145, 8.234, 17.215], [4.204, 7.812, 21.371], [9.546, 9.988, 17.415], [0.718, 9.06, 22.956], [5.968, 10.205, 23.384], [2.466, 1.155, 21.869], [7.716, 10.532, 21.565], [4.506, 3.529, 18.011], [9.356, 10.562, 13.278], [4.214, 10.537, 21.572], [2.856, 10.264, 17.267], [0.715, 3.812, 22.976], [1.333, 7.363, 15.536], [9.467, 7.762, 23.324], [0.631, 7.9, 19.169], [9.466, 6.393, 21.856], [2.465, 6.4, 21.86], [4.324, 8.205, 19.388], [7.653, 8.658, 17.513], [5.969, 4.959, 23.394], [6.228, 6.979, 15.4], [0.811, 0.479, 17.176], [5.964, 7.765, 23.322], [0.717, 2.564, 21.389], [7.716, 3.81, 22.972], [2.696, 6.624, 19.648], [8.085, 4.853, 15.558], [9.464, 10.203, 23.382], [7.766, 0.758, 17.382], [6.406, 4.353, 16.835], [9.467, 1.149, 21.865], [2.826, 1.915, 17.326], [7.714, 7.806, 21.368], [8.103, 7.074, 16.04], [4.805, 10.454, 15.774], [9.474, 1.827, 18.505], [5.682, 3.391, 15.427], [4.936, 6.7, 15.738], [7.872, 0.781, 12.191], [6.25, 4.632, 12.48], [8.199, 1.972, 17.966], [4.09, 2.244, 17.849], [10.019, 6.281, 15.54], [7.574, 6.161, 17.725], [5.128, 3.204, 13.653], [0.232, 0.251, 11.748], [2.413, 9.256, 19.012], [8.745, 9.12, 15.48], [1.591, 4.292, 13.133], [3.248, 6.63, 13.676], [7.458, 3.069, 17.934], [5.955, 7.251, 11.618]]}, "run_times": ["melt and quench of 2 cells with the learned potential PET-MAD, 64 runs (162 atoms): 2,674 to 4,575 s each on 4 vCPUs (AMD EPYC, Intel Xeon).", "r²SCAN relaxation, 128 runs (162 atoms): 99 to 1,332 s each on 16 vCPUs (AMD EPYC, Intel Xeon).", "HSE06 single point, 4 runs (162 atoms): 365 to 832 s each on 16 vCPUs (AMD EPYC, Intel Xeon)."]}